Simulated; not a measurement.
{"formula": "Ba2ThS6", "space_group": "P4_2/nmc", "property": "electric field gradients and quadrupole couplings", "method": {"name": "r²SCAN+rVV10", "program": "dft", "known_error": "In our tests on 74 crystals, 83 quadrupole couplings of various elements lay typically 10% from the measured ones, and within 25% four times in five, though small ones can be far off."}, "notes": ["The gradients are for atoms at rest. Vzz is the tensor's principal value of largest size. A coupling is the size of eQVzz/h, for the isotope's tabulated quadrupole moment Q (Stone, IAEA, INDC(NDS)-0833, 2021). A site's number counts its element's sites in the structure's order.", "Spin–orbit coupling is left out, which can move the gradients at and beside Th. In our tests it moved some heavy elements' by next to nothing, and Bi's in Bi₂Se₃ by over half.", "We haven't compared a gradient at Th with measurement, so the known error doesn't cover it.", "The remaining notes are on the crystal's structure and ground state.", "The gap in r²SCAN+rVV10 is typically 20 to 30% too narrow, by our tests."], "structure": {"origin_choice": 2, "cell": {"a": 5.499, "c": 16.002}, "sites": [["Ba", "4c", 0.75, 0.25, 0.1132], ["Th", "2a", 0.75, 0.25, 0.75], ["S", "4d", 0.25, 0.25, 0.2233], ["S", "8g", 0.25, 0.5599, 0.4185]], "relaxed_in": "r²SCAN+rVV10", "starting_structure": "a measured one from the Crystallography Open Database"}, "values": {"sites": {"Ba": {"Vzz_1e21_V_per_m2": 5.54, "asymmetry": 0.77, "isotope": "137Ba", "quadrupole_coupling_size_MHz": 31.6, "highest_NQR_line_MHz": 17.3}, "Th": {"Vzz_1e21_V_per_m2": 8.57, "asymmetry": 0.0, "isotope": "229Th", "quadrupole_coupling_size_MHz": 645, "highest_NQR_line_MHz": 193}, "S1": {"Vzz_1e21_V_per_m2": 3.1, "asymmetry": 0.18, "Vzz_axis": "at right angles to c", "isotope": "33S", "quadrupole_coupling_size_MHz": 5.21, "highest_NQR_line_MHz": 2.62}, "S2": {"Vzz_1e21_V_per_m2": 26.5, "asymmetry": 0.18, "Vzz_axis": "at right angles to c (towards a neighbouring S)", "isotope": "33S", "quadrupole_coupling_size_MHz": 44.5, "highest_NQR_line_MHz": 22.4}}}, "ground_state": {"method": "r²SCAN+rVV10", "program": "dft", "energy_above_hull_meV_per_atom": 0, "magnetic_order": "none"}, "notes_on_the_results": {"notes": ["By Löwdin's projections, S1's p orbital along the axis of Vzz holds 1.57 electrons, and the two across it 1.58 each on average; S2's p orbital along the axis of Vzz holds 1.04 electrons, and the two across it 1.69 each on average. These counts move charge from anions to cations, so they compare only between sites with like neighbours, and to about 0.03 electron. In our tests such counts followed large changes of a gradient, but not always those of about 10%."]}, "run_times": {"this_property": ["r²SCAN+rVV10 single point with electric field gradients (18 atoms, 100 k-points): 44 s on 4 vCPUs (AMD EPYC).", "r²SCAN+rVV10 single point (18 atoms, 100 k-points): 64 s on 4 vCPUs (AMD EPYC).", "Together these used 7.2 vCPU-minutes."]}}